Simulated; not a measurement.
{"formula": "Pd8Sn2Bi", "space_group": "C2/m", "property": "electric field gradients and quadrupole couplings", "method": {"name": "r²SCAN", "program": "our DFT code", "known_error": "In our tests on 74 crystals, 83 quadrupole couplings of various elements lay typically 10% from the measured ones, and within 25% four times in five, though small ones can be far off."}, "notes": ["The gradients are for atoms at rest. Vzz is the tensor's principal value of largest size. A coupling is the size of eQVzz/h, for the isotope's tabulated quadrupole moment Q (Stone, IAEA, INDC(NDS)-0833, 2021, and for Bi arXiv:2503.19488). A site's number counts its element's sites in the structure's order. The gradients are calculated with harder PAW data than usual, which can change the gradients at elements other than Bi by about a tenth.", "Spin–orbit coupling is left out, which can move the gradients at and beside Sn and Bi. In our tests it moved some heavy elements' by next to nothing, and Bi's in Bi₂Se₃ by over half."], "caution": "Some of these results are doubtful; see the notes after them.", "values": {"sites": {"Pd1": {"Vzz_1e21_V_per_m2": 3.14, "asymmetry": 0.13, "isotope": "105Pd", "quadrupole_coupling_size_MHz": 50.2, "highest_NQR_line_MHz": 15.0}, "Pd2": {"Vzz_1e21_V_per_m2": 1.77, "asymmetry": 0.36, "isotope": "105Pd", "quadrupole_coupling_size_MHz": 28.3, "highest_NQR_line_MHz": 8.29}, "Pd3": {"Vzz_1e21_V_per_m2": -6.8, "asymmetry": 0.68, "isotope": "105Pd", "quadrupole_coupling_size_MHz": 108, "highest_NQR_line_MHz": 30.2}, "Pd4": {"Vzz_1e21_V_per_m2": 4.06, "asymmetry": 0.7, "isotope": "105Pd", "quadrupole_coupling_size_MHz": 64.8, "highest_NQR_line_MHz": 18.0}, "Sn": {"Vzz_1e21_V_per_m2": 10.0, "asymmetry": 0.74}, "Bi": {"Vzz_1e21_V_per_m2": -25.9, "asymmetry": 0.44, "Vzz_axis": "at 27° to its shortest bond (to Pd)", "isotope": "209Bi", "quadrupole_coupling_size_MHz": 264, "highest_NQR_line_MHz": 43.3}}}, "structure": {"cell": {"a": 14.806, "b": 4.097, "c": 6.474, "beta": 107.85}, "sites": [["Pd", "4i", 0.0925, 0, 0.4666], ["Pd", "4i", 0.1751, 0, 0.9288], ["Pd", "4i", 0.3352, 0, 0.7608], ["Pd", "4i", 0.4669, 0, 0.2676], ["Sn", "4i", 0.296, 0, 0.3298], ["Bi", "2a", 0, 0, 0]], "relaxed_in": "r²SCAN", "starting_structure": "a calculated one from the Alexandria database"}, "ground_state": {"method": "r²SCAN", "program": "our DFT code", "energy_above_hull_meV_per_atom": 50, "magnetic_order": "none"}, "notes_on_the_results": {"notes": ["By Löwdin's projections, Bi's p orbital along the axis of Vzz holds 1.10 electrons, and the two across it 1.03 each on average. These counts move charge from anions to cations, so they compare only between sites with like neighbours, and to about 0.03 electron. In our tests an imbalance of under 0.2 electron followed the gradient poorly.", "The gradient at Pd1, Pd2, Pd3 and Pd4 is what is left of large parts that cancel. In our repeats of gradients over 0.3 × 10²¹ V/m² that passed our other checks, our DFT code's and VASP's sizes differed by over a quarter at 3 of 36 sites of Pd and 12 of 55 of Pt.", "At Pd1, Pd2, Pd3, Pd4 and Sn, a coarser mesh of k-points may change the gradient by up to a quarter, or by 0.04 × 10²¹ V/m² where it is small."]}, "run_times": {"this_property": ["Our DFT code, r²SCAN single point with electric field gradients, 2 runs (11 atoms, 800 eV cutoff): 46 s (450 k-points) and 2.4 min (1,080 k-points) on 16 vCPUs (Intel Xeon).", "Our DFT code, r²SCAN single point (11 atoms, 450 k-points): 33 s on 16 vCPUs (Intel Xeon).", "Together these used 59 vCPU-minutes."]}}